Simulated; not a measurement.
{"title": "Selective deposition: binding and first reactions of SiH₃(NiPr₂) [(diisopropylamino)silane] on methylated amorphous SiO₂ (a model of SiOCH), with 2.8 Si–CH₃ and 1.4 OH per nm²", "notation": "A star marks what is bound to the surface. NiPr₂ is diisopropylamido.", "series": [{"series": "Selective deposition: SiH₃(NiPr₂) [(diisopropylamino)silane] on each surface", "what_changes": "the surface"}, {"series": "Selective deposition: each precursor on methylated amorphous SiO₂ (a model of SiOCH), with 2.8 Si–CH₃ and 1.4 OH per nm²", "what_changes": "the precursor"}], "method": {"slab": "The slab was cut from a glass that the learned potential PET-MAD-S 1.6 quenched from the melt, and that r²SCAN+rVV10 relaxed to zero stress. Its lower part is held, and the cut bonds there are capped with H or OH. That potential chose which silanols to condense, and CH₃ then took the place of four of the six OH that were left. One OH lies in the open, and the other is sheltered, on a Si that also bears a CH₃. r²SCAN+rVV10 relaxed that, and found none of a learned potential's annealed forms lower. For this record DFT relaxed all but the 34 held atoms of the slab's 109 (Si₂₉C₄H₂₀O₅₆), in a periodic cell of 12.05 by 12.04 Å at 91° (1.45 nm²) that is 32.5 Å high.", "dft": "Plane-wave PAW DFT, with a cutoff of 540 eV (around which the plane waves fade out), the Γ point alone, Gaussian smearing of 0.01 eV and a dipole correction. Each gas is one molecule in a box, at the same cutoff. Structures were converged on r²SCAN+rVV10's own forces, to 0.03 eV/Å unless a doubt says otherwise, by our optimiser, in which a learned potential only chooses the next point. Each energy is then a single point with a search for lower electronic states, magnetic ones included. The values in HSE06-D3(BJ), optB88-vdW, rev-vdW-DF2 and ωB97M-V are such single points on r²SCAN+rVV10's structures, and not those methods' own minima or saddles.", "search_for_poses": "Poses of the whole molecule were proposed by the learned potential PET-MAD-S 1.6.0 and another learned potential, from 240 starts and by brief heating. DFT relaxed 6 of the lowest. The bound state is the lowest that stayed whole, of those and of the reactions' own starts, and a lower one may exist.", "search_for_reactions": "The sorts of reaction were chosen by rule, from the molecule's groups and the face's sites. Each was searched with the potential PET-MAD (PET-MAD-S 1.6, learned from r²SCAN without spin), with D3(BJ) added, from many docked starts at a few sites of each kind and from the lowest poses, by climbing from half-made bonds and by driving them. A second search with a learned potential proposed further paths. DFT followed the likeliest paths of the likeliest sorts, going by their tops and by how firmly their products are held. A product is its own path's, and a lower one may lie at another site. A saddle has a negative curvature in DFT, and was followed down on both sides. No barrier was searched for between the gas, the bound state and a path's own start. A lower path, or another reaction altogether, may exist.", "warnings": "The optimiser's points go through the program's interface for dynamics, which can warn of a trajectory's energy whenever the search jumps to an unrelated structure. A real change of electronic state at a given structure shows against its single point, and is then listed as a doubt.", "states": "All of these are r²SCAN+rVV10's, unless a key names another method. An atom's number is its place in the cell, and a bonded neighbour is any atom within about 1.3 times the sum of the covalent radii, which at a saddle can be a mere contact. Energies count from the surface before the step, with any arriving gas far away. An imaginary wavenumber is from DFT's curvature along a direction that the optimiser's model gave, so its size is a lower limit. A slab's gap and edges are those of the whole thin slab at its k-points, surface states and underside included, so they aren't the material's own. Where a molecule has no bound empty level, its LUMO is a state of its box. The dipole is the whole cell's, and is positive where its positive end is on top. Lists of vibrations hold the other atoms still, and so can give a smaller imaginary one. Positions are those of the molecule and the atoms that hold it, with the vacuum along +z."}, "known_errors": ["This method's transition states missed our check against measurements: r²SCAN+rVV10 put 18 of 19, mostly of small molecules on silicon and metals, lower against the gas than experiments do, and was off by 0.38 eV on average (76% of their mean size, or 3.7 decades in a rate at 250 °C), and rev-vdW-DF2 by 0.30 eV (59%). A second check judged r²SCAN+rVV10's mean errors by pass marks that we fixed beforehand. Its measurements are mostly of small molecules, and its desorptions mostly of weakly bound ones, near 200 K. The 55 free-energy barriers to desorption from metals were 22% off, mostly too high, which passes, but is no better than guessing one value for all (rev-vdW-DF2 was 30% off, mostly too low, and misses). Without Au and Ag r²SCAN+rVV10's error is 32%, which would miss. The 31 on bare oxides and graphite were 18% off, which passes (rev-vdW-DF2 was 29% off, and misses). The 20 prefactors of desorption were 1.5 decades off, mostly too high, which only just passes, but is no better than guessing one value for all. The 16 free-energy barriers to a first reaction on metals were 26% off, mostly too low, which misses (rev-vdW-DF2 was 26% off, mostly too low, and misses). The 14 free-energy barriers to a layer's decomposition on metals were 51% off, mostly too high, which misses, and is no better than guessing one value for all (rev-vdW-DF2 was 50% off, and misses). The worst was four times too high, in a perfect layer that left its fragments no free site, and 3 more layers gave no value. The 10 chances that a precursor reacts at a collision were 4.2 decades off, too high in 8, which misses, and is no better than guessing one value for all (rev-vdW-DF2 was 4.0 decades off, too high in 8, and misses). About half of those references are our estimates from the dose that saturates a face, whereas the calculation is for its best site. The 12 chances that H₂ or CH₄ reacts at a collision with a metal were 1.6 decades off, too high in 12, which passes (rev-vdW-DF2 was 1.0 decades off, too high in 10, and passes). The 43 full layers' densities were 27% off, which misses. On metals the outcome was right for 42 of 43 molecules that react on heating, and 18 of 27 that leave whole, which misses. Another 5 of its slowest cases hadn't ended. No rate was checked for a precursor of Mo, Ru or Hf, on a native oxide, or for any precursor on a layer.", "In r²SCAN+rVV10, 39 bound states moved by 0.02 eV on average (1% of the binding), and by 0.2 eV at most. The tops of 34 fastest reactions moved by 0.11 eV (11% of the barrier): four were lower by 0.1 to 0.5 eV, and three were higher, the worst by 0.8 and 1.2 eV. Once a slower reaction's top fell by 0.5 eV, which made it the fastest. Both searches share their potentials and their rules for sites, so they can miss the same path.", "Outside the rates, energies are electronic ones, extrapolated to no smearing, with no zero-point, thermal or entropy terms and no spin–orbit coupling. They hold for this slab and coverage, and the slab's size wasn't varied for this case.", "The face is one ideal slab, without steps, defects or impurities other than any that its description names, and it carries one such molecule in each cell.", "These are calculated steps on ideal slabs, and no forecast of whether or where a film grows, even where the methods agree. A rule that we built on such steps called 22 of 50 published cases of selective deposition rightly (44%), where always saying “no selectivity” gets 25.", "The SiOCH slab may not be in its lowest form. "], "doubts": ["This is one patch of 1.5 nm² of one glass, whose sites differ from each other and from other patches'. It has strained small rings, and hollows about 5 Å deep. Its methyls are all on top, where a real low-k film also has them inside, and often pores."], "binding": {"value": {"quantity": "adsorption energy, which is negative where it binds. With its sign turned it's the barrier to desorption, if none lies in the way of adsorption", "eV": {"r²SCAN+rVV10": -0.77, "HSE06-D3(BJ)": -0.8, "optB88-vdW": -0.95, "rev-vdW-DF2": -0.69, "ωB97M-V": -0.8}, "agreement": "The slab's 5 methods with dispersion agree on the sign, and span 0.26 eV, or 34% of r²SCAN+rVV10's value."}, "relaxed_poses_above_the_lowest_in_r²SCAN+rVV10_eV": "0.00, 0.00, 0.05, 0.17, 0.18, 0.19. These are the relaxations' own energies, before any search for a lower magnetic state.", "held_by": "1 hydrogen bond between its N and the face's H", "shortest_distances_Å": {"its N to the face's H": 1.81}, "states": {"the surface alone": {"bonded_neighbours_Å": {"H107": "O106 0.96"}, "bader_charges_e": {"H107": 0.61}, "gap_eV": {"r²SCAN+rVV10": 6.29, "HSE06-D3(BJ)": 7.33}, "band_edges_from_the_vacuum_eV": {"r²SCAN+rVV10": {"highest_filled": -7.73, "lowest_empty": -1.43}, "HSE06-D3(BJ)": {"highest_filled": -8.57, "lowest_empty": -1.24}}, "dipole_e_Å": -0.13}, "the free molecule": {"bonded_neighbours_Å": {"Si110": "H112 1.48, H113 1.48, H111 1.49, N117 1.72", "N117": "C115 1.47, C118 1.47, Si110 1.72"}, "bader_charges_e": {"Si110": 2.9, "N117": -1.55}, "homo_lumo_gap_eV": {"r²SCAN+rVV10": 4.97, "HSE06-D3(BJ)": 5.33}}, "the bound molecule": {"bonded_neighbours_Å": {"H107": "O106 0.99", "Si110": "H112 1.48, H113 1.48, H111 1.49, N117 1.75", "N117": "C118 1.49, C115 1.49, Si110 1.75"}, "bader_charges_e": {"H107": 0.64, "Si110": 2.89, "N117": -1.5, "sum over the atoms from the gas": 0.07}, "gap_eV": {"r²SCAN+rVV10": 4.58, "HSE06-D3(BJ)": 5.45}, "dipole_e_Å": -0.01}}, "vibrations": {"method": "r²SCAN+rVV10, harmonic, with imaginary wavenumbers written as negative", "moving_atoms": "C6H18NSi", "zero_point_energy_less_the_reactants_eV": 0.06, "wavenumbers_per_cm": [3130, 3123, 3117, 3106, 3103, 3099, 3088, 3084, 3036, 3033, 3026, 3022, 3015, 3014, 2991, 2245, 2235, 2177, 1505, 1501, 1497, 1492, 1485, 1479, 1475, 1471, 1418, 1406, 1403, 1387, 1383, 1370, 1338, 1335, 1215, 1186, 1169, 1147, 1137, 1133, 1010, 991, 964, 955, 944, 940, 937, 930, 927, 917, 873, 865, 827, 716, 696, 627, 536, 488, 454, 414, 361, 334, 317, 295, 247, 227, 222, 216, 190, 166, 119, 104, 85, 71, 62, 52, 35, 28]}, "positions_Å": "O106 10.74 13.04 15.98; H107 11.66 12.99 16.35; Si110 12.20 13.61 18.88; H111 13.08 14.08 19.99; H112 11.37 12.50 19.39; H113 11.33 14.75 18.48; C114 13.94 14.15 15.37; C115 13.90 14.21 16.89; C116 15.31 14.33 17.46; N117 13.08 13.11 17.46; C118 13.69 11.75 17.44; C119 14.47 11.40 18.72; C120 12.62 10.69 17.19; H121 14.46 13.25 15.04; H122 12.94 14.16 14.94; H123 14.49 15.00 14.97; H124 13.36 15.13 17.16; H125 15.93 13.48 17.15; H126 15.31 14.39 18.55; H127 15.78 15.23 17.06; H128 14.40 11.73 16.61; H129 13.79 11.30 19.57; H130 15.22 12.15 18.96; H131 14.97 10.44 18.59; H132 12.16 10.81 16.21; H133 13.06 9.69 17.24; H134 11.84 10.75 17.94"}, "reactions": [{"sort": "exchange of its NiPr₂ with the face's O–H", "equation": "O–H* + SiH₃(NiPr₂) → O–SiH₃* + HNiPr₂", "reacting_bonds": {"where_the_path's_search_began": "at an OH bonded to one Si, with that group's own hydrogen", "bonds_to_form": ["H107–N117", "Si110–O106"], "bonds_to_break": ["O106–H107"], "bonds_free_to_break_or_stay": ["Si110–N117"]}, "outcome": "One saddle was found on the path.", "values": [{"quantity": "barrier, from the bound molecule to the highest saddle", "eV": {"r²SCAN+rVV10": 0.34, "HSE06-D3(BJ)": 0.33, "optB88-vdW": 0.29, "rev-vdW-DF2": 0.28, "ωB97M-V": 0.34}, "agreement": "The slab's 5 methods with dispersion span 0.06 eV, or 18% of r²SCAN+rVV10's value."}, {"quantity": "energy of the highest saddle, from the reactants apart", "eV": {"r²SCAN+rVV10": -0.43, "HSE06-D3(BJ)": -0.48, "optB88-vdW": -0.67, "rev-vdW-DF2": -0.41, "ωB97M-V": -0.46}, "agreement": "The slab's 5 methods with dispersion agree on the sign, and span 0.26 eV, or 60% of r²SCAN+rVV10's value."}, {"quantity": "reaction energy with all the products on the surface, from the reactants apart", "eV": {"r²SCAN+rVV10": -1.23, "HSE06-D3(BJ)": -1.32, "optB88-vdW": -1.43, "rev-vdW-DF2": -1.14, "ωB97M-V": -1.31}, "agreement": "The slab's 5 methods with dispersion agree on the sign, and span 0.29 eV, or 24% of r²SCAN+rVV10's value."}, {"quantity": "reaction energy with the by-product in the gas, from the reactants apart", "eV": {"r²SCAN+rVV10": -0.83, "HSE06-D3(BJ)": -0.86, "optB88-vdW": -0.85, "rev-vdW-DF2": -0.78, "ωB97M-V": -0.83}, "agreement": "The slab's 5 methods with dispersion agree on the sign, and span 0.08 eV, or 10% of r²SCAN+rVV10's value."}, {"quantity": "desorption energy of the by-product, which includes the surface's relaxation afterwards, with no barrier searched for", "eV": {"r²SCAN+rVV10": 0.4, "HSE06-D3(BJ)": 0.46, "optB88-vdW": 0.58, "rev-vdW-DF2": 0.36, "ωB97M-V": 0.47}, "agreement": "The slab's 5 methods with dispersion agree on the sign, and span 0.22 eV, or 55% of r²SCAN+rVV10's value."}], "states": [{"state": "the path's start", "is": "a minimum", "energy_eV": -0.76, "lengths_Å": {"H107–N117": 1.75, "Si110–O106": 3.24, "O106–H107": 1.0, "Si110–N117": 1.75}, "bonded_neighbours_Å": {"O106": "H107 1.00, Si71 1.59", "H107": "O106 1.00", "Si110": "H112 1.48, H113 1.48, H111 1.49, N117 1.75", "N117": "C115 1.49, C118 1.49, Si110 1.75"}, "bader_charges_e": {"O106": -1.52, "H107": 0.64, "Si110": 2.89, "N117": -1.5, "sum over the atoms from the gas": 0.08}, "gap_eV": {"r²SCAN+rVV10": 4.64, "HSE06-D3(BJ)": 5.5}, "dipole_e_Å": 0.11}, {"state": "the saddle", "is": "a saddle", "energy_eV": -0.43, "lengths_Å": {"H107–N117": 1.07, "Si110–O106": 2.44, "O106–H107": 1.53, "Si110–N117": 1.85}, "angles_deg": {"O106–H107–N117": 140, "Si110–N117–H107": 91, "H107–O106–Si110": 61, "N117–Si110–O106": 68}, "imaginary_wavenumber_per_cm": 121, "bonded_neighbours_Å": {"O106": "Si71 1.56", "H107": "N117 1.07", "Si110": "H112 1.46, H113 1.47, H111 1.49, N117 1.85", "N117": "H107 1.07, C115 1.51, C118 1.52, Si110 1.85"}, "bader_charges_e": {"O106": -1.59, "H107": 0.53, "Si110": 2.88, "N117": -1.39}, "gap_eV": {"r²SCAN+rVV10": 5.28, "HSE06-D3(BJ)": 6.14}, "dipole_e_Å": 0.49}, {"state": "the path's end", "is": "a minimum", "energy_eV": -1.23, "lengths_Å": {"H107–N117": 1.01, "Si110–O106": 1.66, "O106–H107": 2.55, "Si110–N117": 2.76}, "bonded_neighbours_Å": {"O106": "Si71 1.61, Si110 1.66", "H107": "N117 1.01", "Si110": "H111 1.48, H113 1.48, H112 1.50, O106 1.66", "N117": "H107 1.01, C115 1.48, C118 1.48"}, "bader_charges_e": {"O106": -1.69, "H107": 0.35, "Si110": 2.95, "N117": -1.04}, "gap_eV": {"r²SCAN+rVV10": 4.05, "HSE06-D3(BJ)": 4.95}, "dipole_e_Å": -0.07}, {"state": "the surface after the step", "is": "a minimum", "lengths_Å": {"Si110–O106": 1.64}, "bonded_neighbours_Å": {"O106": "Si71 1.61, Si110 1.64", "Si110": "H113 1.48, H112 1.48, H111 1.48, O106 1.64"}, "bader_charges_e": {"O106": -1.69, "Si110": 2.95}, "gap_eV": {"r²SCAN+rVV10": 6.33, "HSE06-D3(BJ)": 7.37}, "band_edges_from_the_vacuum_eV": {"r²SCAN+rVV10": {"highest_filled": -7.69, "lowest_empty": -1.36}, "HSE06-D3(BJ)": {"highest_filled": -8.52, "lowest_empty": -1.16}}, "dipole_e_Å": -0.1}, {"state": "the leaving gas", "is": "a molecule of C₆H₁₅N", "lengths_Å": {"H107–N117": 1.02}, "bonded_neighbours_Å": {"H107": "N117 1.02", "N117": "H107 1.02, C118 1.46, C115 1.46"}, "bader_charges_e": {"H107": 0.33, "N117": -1.04}, "homo_lumo_gap_eV": {"r²SCAN+rVV10": 5.04, "HSE06-D3(BJ)": 5.46}}], "vibrations_at_its_top": {"method": "r²SCAN+rVV10, harmonic, with imaginary wavenumbers written as negative", "moving_atoms": "C6H18NOSi", "zero_point_energy_less_the_reactants_eV": 0.11, "wavenumbers_per_cm": [3142, 3137, 3130, 3112, 3109, 3106, 3100, 3094, 3041, 3040, 3035, 3033, 3027, 3015, 2610, 2336, 2274, 2163, 1538, 1504, 1502, 1496, 1494, 1482, 1475, 1472, 1469, 1418, 1412, 1398, 1394, 1390, 1380, 1344, 1331, 1236, 1209, 1190, 1166, 1143, 1131, 1111, 1023, 982, 975, 958, 950, 940, 930, 922, 889, 880, 849, 812, 732, 658, 604, 564, 479, 433, 393, 376, 335, 328, 322, 289, 263, 250, 241, 227, 223, 199, 191, 110, 104, 81, 62, 52, 40, 20, -121]}, "positions_Å": {"the saddle": "Si71 10.34 0.71 14.58; O106 11.15 0.86 15.91; H107 12.43 1.32 16.60; Si110 12.37 -0.71 17.33; H111 13.32 -1.48 18.18; H112 12.40 -1.35 16.02; H113 11.10 -0.67 18.08; C114 13.45 1.02 19.80; C115 13.11 1.80 18.54; C116 11.73 2.44 18.64; N117 13.17 0.96 17.29; C118 14.49 0.95 16.54; C119 14.64 2.25 15.77; C120 15.69 0.66 17.42; H121 12.67 0.29 20.02; H122 14.40 0.51 19.74; H123 13.49 1.72 20.64; H124 13.85 2.59 18.39; H125 10.96 1.67 18.78; H126 11.48 3.00 17.75; H127 11.71 3.11 19.50; H128 14.38 0.14 15.81; H129 14.79 3.11 16.44; H130 13.78 2.45 15.14; H131 15.52 2.18 15.13; H132 15.59 -0.30 17.93; H133 16.57 0.61 16.78; H134 15.84 1.44 18.16", "the surface after the step": "Si71 10.31 0.70 14.50; O106 11.17 0.87 15.84; Si110 12.52 0.28 16.56; H111 13.70 0.52 15.69; H112 12.38 -1.17 16.79; H113 12.70 0.99 17.84"}}, {"sort": "exchange of its H with the face's O–H", "equation": "O–H* + SiH₃(NiPr₂) → O–SiH₂(NiPr₂)* + H₂", "reacting_bonds": {"where_the_path's_search_began": "at an OH bonded to one Si, with that group's own hydrogen", "bonds_to_form": ["H107–H113", "Si110–O106"], "bonds_to_break": ["O106–H107", "Si110–H113"]}, "outcome": "One saddle was found on the path.", "values": [{"quantity": "barrier, from the bound molecule to the highest saddle", "eV": {"r²SCAN+rVV10": 1.6, "HSE06-D3(BJ)": 1.58, "optB88-vdW": 1.65, "rev-vdW-DF2": 1.58, "ωB97M-V": 1.72}, "agreement": "The slab's 5 methods with dispersion span 0.14 eV, or 9% of r²SCAN+rVV10's value."}, {"quantity": "energy of the highest saddle, from the reactants apart", "eV": {"r²SCAN+rVV10": 0.84, "HSE06-D3(BJ)": 0.78, "optB88-vdW": 0.7, "rev-vdW-DF2": 0.89, "ωB97M-V": 0.91}, "agreement": "The slab's 5 methods with dispersion agree on the sign, and span 0.21 eV, or 25% of r²SCAN+rVV10's value."}, {"quantity": "reaction energy with all the products on the surface, from the reactants apart", "eV": {"r²SCAN+rVV10": -1.65, "HSE06-D3(BJ)": -1.69, "optB88-vdW": -1.87, "rev-vdW-DF2": -1.58, "ωB97M-V": -1.72}, "agreement": "The slab's 5 methods with dispersion agree on the sign, and span 0.29 eV, or 18% of r²SCAN+rVV10's value."}, {"quantity": "reaction energy with the by-product in the gas, from the reactants apart", "eV": {"r²SCAN+rVV10": -1.61, "HSE06-D3(BJ)": -1.62, "optB88-vdW": -1.8, "rev-vdW-DF2": -1.53, "ωB97M-V": -1.66}, "agreement": "The slab's 5 methods with dispersion agree on the sign, and span 0.27 eV, or 17% of r²SCAN+rVV10's value."}, {"quantity": "desorption energy of the by-product, which includes the surface's relaxation afterwards, with no barrier searched for", "eV": {"r²SCAN+rVV10": 0.03, "HSE06-D3(BJ)": 0.07, "optB88-vdW": 0.07, "rev-vdW-DF2": 0.05, "ωB97M-V": 0.06}, "agreement": "The slab's 5 methods with dispersion agree on the sign, and span 0.04 eV."}], "states": [{"state": "the saddle", "is": "a saddle", "energy_eV": 0.84, "lengths_Å": {"H107–H113": 1.17, "Si110–O106": 1.93, "O106–H107": 1.1, "Si110–H113": 1.68}, "angles_deg": {"O106–H107–H113": 134, "Si110–H113–H107": 83, "H107–O106–Si110": 73, "H113–Si110–O106": 70}, "imaginary_wavenumber_per_cm": 964, "bonded_neighbours_Å": {"O106": "H107 1.10, Si71 1.64, Si110 1.93", "H107": "O106 1.10", "Si110": "H111 1.49, H112 1.50, H113 1.68, N117 1.71, O106 1.93", "H113": "Si110 1.68"}, "bader_charges_e": {"O106": -1.55, "H107": 0.54, "Si110": 2.98, "H113": -0.62}, "gap_eV": {"r²SCAN+rVV10": 3.71, "HSE06-D3(BJ)": 4.53}, "dipole_e_Å": -0.17}, {"state": "the path's end", "is": "a minimum", "energy_eV": -1.65, "lengths_Å": {"H107–H113": 0.74, "Si110–O106": 1.65, "O106–H107": 3.36, "Si110–H113": 4.24}, "bonded_neighbours_Å": {"O106": "Si71 1.60, Si110 1.65", "H107": "H113 0.74", "Si110": "H111 1.48, H112 1.48, O106 1.65, N117 1.69", "H113": "H107 0.74"}, "bader_charges_e": {"O106": -1.69, "H107": 0.01, "Si110": 3.06, "H113": -0.01}, "gap_eV": {"r²SCAN+rVV10": 4.04, "HSE06-D3(BJ)": 4.92}, "dipole_e_Å": -0.04}, {"state": "the surface after the step", "is": "a minimum", "lengths_Å": {"Si110–O106": 1.65}, "bonded_neighbours_Å": {"O106": "Si71 1.60, Si110 1.65", "Si110": "H112 1.48, H111 1.48, O106 1.65, N117 1.70"}, "bader_charges_e": {"O106": -1.69, "Si110": 3.06}, "gap_eV": {"r²SCAN+rVV10": 4.03, "HSE06-D3(BJ)": 4.91}, "band_edges_from_the_vacuum_eV": {"r²SCAN+rVV10": {"highest_filled": -5.31, "lowest_empty": -1.28}, "HSE06-D3(BJ)": {"highest_filled": -5.98, "lowest_empty": -1.07}}, "dipole_e_Å": -0.04}]}], "rates": {"about": "Rates are by transition-state theory, from each named method's energies on r²SCAN+rVV10's structures, with a value for each temperature. The spread is the range of the methods' logarithms. rev-vdW-DF2 and optB88-vdW are close kin, so their agreement shows little. Gases are ideal, with their translation, rigid rotation, symmetry number and spin. Calculated vibrations are r²SCAN+rVV10's harmonic ones, of the whole molecule and of the surface's light atoms that it engages. A small imaginary one counts as real, and any under 50 cm⁻¹ is raised to that. Estimated vibrations come from a rule of ours, which turns a gas's rigid motions into soft vibrations and is fitted to calculated ones, so their prefactors are only typical ones. On 919 calculated states, most of them outside that fit, it misses the free energy's thermal part by 12% on average (about 13-fold in a rate at 280 °C), and by far more with bulky ligands, so it's shifted to match a like calculated state where there is one. Every site is taken to cover 0.2 nm², to match the calculated one, to ignore its neighbours and to trap each molecule that strikes it while it's empty. Desorption follows from that by detailed balance. “At once” marks a constant over kT/h, about 10¹³ s⁻¹, where this theory fails and no spread is given. A reaction's rate is how fast an unreacted site is converted for good, if that were its only reaction. A product can fall back until its by-product leaves, or until a further step uses it up, which is assumed to take a second. Only the time that a site spends unreacted is counted, so a rate can exceed that step's. The rate includes the wait for a molecule, so it can't exceed the collisions, and methods that all reach that limit may still differ on the barrier. Tunnelling, other conformers and a weakly bound molecule's free gliding are left out, so the spread isn't the whole error. These are single steps on an ideal face, and not rates of growth.", "celsius": [150, 250, 350, 450], "gas_pressure_Pa": 10, "log10_collisions_with_a_site_per_second": [4.3, 4.3, 4.3, 4.2], "the_whole_molecule": {"vibrations": "calculated", "entropy_of_adsorption_J_per_mol_K_at_250_C_and_1_bar": -204, "desorption": {"log10_prefactor_per_second_at_250_C": 18.7, "arrhenius_activation_energy_eV_at_250_C": {"r²SCAN+rVV10": 0.66, "optB88-vdW": 0.85, "HSE06-D3(BJ)": 0.7, "ωB97M-V": 0.7}, "log10_rate_constant_per_second": {"r²SCAN+rVV10": [10.8, 12.4, "at once", "at once"], "rev-vdW-DF2": [11.7, "at once", "at once", "at once"], "optB88-vdW": [8.6, 10.5, 11.8, 12.8], "HSE06-D3(BJ)": [10.4, 12.0, 13.1, "at once"], "ωB97M-V": [10.4, 12.0, 13.1, "at once"], "spread": [3.1, null, null, null]}}, "log10_share_of_sites_taken_if_it_did_not_react": {"r²SCAN+rVV10": [-6.5, -8.1, -9.1, -9.8], "rev-vdW-DF2": [-7.4, -8.8, -9.7, -10.4], "optB88-vdW": [-4.2, -6.2, -7.6, -8.5], "HSE06-D3(BJ)": [-6.1, -7.7, -8.8, -9.6], "ωB97M-V": [-6.0, -7.7, -8.8, -9.6], "spread": [3.2, 2.6, 2.1, 1.9]}}, "reactions": [{"equation": "O–H* + SiH₃(NiPr₂) → O–SiH₃* + HNiPr₂", "vibrations": "calculated", "over_its_transition_state_from_the_bound_molecule": {"log10_prefactor_per_second_at_250_C": 11.8, "arrhenius_activation_energy_eV_at_250_C": {"r²SCAN+rVV10": 0.37, "rev-vdW-DF2": 0.31, "optB88-vdW": 0.32, "HSE06-D3(BJ)": 0.36, "ωB97M-V": 0.37}, "log10_rate_constant_per_second": {"r²SCAN+rVV10": [7.4, 8.2, 8.8, 9.2], "rev-vdW-DF2": [8.1, 8.8, 9.3, 9.6], "optB88-vdW": [8.0, 8.7, 9.2, 9.6], "HSE06-D3(BJ)": [7.5, 8.3, 8.9, 9.3], "ωB97M-V": [7.4, 8.2, 8.8, 9.2], "spread": [0.7, 0.6, 0.5, 0.4]}}, "log10_reverse_rate_constant_per_second": {"r²SCAN+rVV10": [2.0, 3.8, 5.0, 5.9], "rev-vdW-DF2": [2.9, 4.5, 5.6, 6.4], "optB88-vdW": [2.6, 4.3, 5.4, 6.2], "HSE06-D3(BJ)": [1.6, 3.5, 4.7, 5.7], "ωB97M-V": [1.6, 3.4, 4.7, 5.7], "spread": [1.3, 1.1, 0.9, 0.7]}, "desorption_of_its_by_product": {"log10_rate_constant_per_second": {"r²SCAN+rVV10": ["at once", "at once", "at once", "at once"], "rev-vdW-DF2": ["at once", "at once", "at once", "at once"], "optB88-vdW": [12.7, "at once", "at once", "at once"], "HSE06-D3(BJ)": ["at once", "at once", "at once", "at once"], "ωB97M-V": ["at once", "at once", "at once", "at once"]}}, "log10_chance_that_a_colliding_molecule_reacts_before_it_leaves": {"r²SCAN+rVV10": [-3.5, -4.1, -4.6, -4.9], "rev-vdW-DF2": [-3.7, -4.3, -4.7, -5.0], "optB88-vdW": [-0.7, -1.8, -2.6, -3.2], "HSE06-D3(BJ)": [-2.9, -3.7, -4.2, -4.5], "ωB97M-V": [-3.0, -3.8, -4.3, -4.6], "spread": [3.0, 2.5, 2.1, 1.8]}, "log10_rate_per_site_per_second_if_it_were_the_only_reaction": {"r²SCAN+rVV10": [0.9, 0.2, -0.3, -0.6], "rev-vdW-DF2": [0.7, 0.0, -0.4, -0.8], "optB88-vdW": [3.7, 2.5, 1.6, 1.0], "HSE06-D3(BJ)": [1.5, 0.6, 0.1, -0.3], "ωB97M-V": [1.3, 0.5, 0.0, -0.4], "spread": [3.0, 2.5, 2.0, 1.8]}}, {"equation": "O–H* + SiH₃(NiPr₂) → O–SiH₂(NiPr₂)* + H₂", "vibrations": "calculated and estimated", "over_its_transition_state_from_the_bound_molecule": {"log10_prefactor_per_second_at_250_C": 11.8, "log10_rate_constant_per_second": {"r²SCAN+rVV10": [-6.4, -2.9, -0.6, 1.1], "rev-vdW-DF2": [-6.1, -2.7, -0.3, 1.3], "optB88-vdW": [-7.0, -3.4, -1.0, 0.8], "HSE06-D3(BJ)": [-6.2, -2.7, -0.4, 1.3], "ωB97M-V": [-7.8, -4.0, -1.5, 0.4], "spread": [1.7, 1.3, 1.2, 0.9]}}, "log10_rate_per_site_per_second_if_it_were_the_only_reaction": {"r²SCAN+rVV10": [-12.9, -11.0, -9.7, -8.7], "rev-vdW-DF2": [-13.5, -11.5, -10.1, -9.1], "optB88-vdW": [-11.3, -9.7, -8.6, -7.7], "HSE06-D3(BJ)": [-12.2, -10.5, -9.2, -8.3], "ωB97M-V": [-13.8, -11.7, -10.3, -9.2], "spread": [2.5, 2.0, 1.7, 1.5]}}]}, "run_times": ["placing of the adsorbate's starts, by geometry alone: 5 s on 4 vCPUs (Intel Xeon).", "relaxations with a learned potential, and not DFT, 2 runs (134 atoms): 2 to 49 s each on one shared H100.", "anneals by molecular dynamics, and relaxations with a learned potential, and not DFT, 3 runs (112 to 134 atoms): 26 to 70 s each on one shared H100.", "search for poses with the learned potential PET-MAD-S 1.6.0 and D3 (134 atoms): 1,780 s on 16 vCPUs (AMD EPYC).", "r²SCAN+rVV10 relaxation, with the learned potential PET-MAD choosing the steps, 13 runs (109 to 134 atoms): 42 to 169 s each on 16 vCPUs (AMD EPYC, Intel Xeon).", "r²SCAN+rVV10 single point, with a search for lower electronic states, 14 runs (109 to 134 atoms): 48 to 211 s each on 16 vCPUs (AMD EPYC, Intel Xeon).", "r²SCAN+rVV10 relaxation of a molecule in the DFT code, with the learned potential PET-MAD choosing the steps, 3 runs (2 to 25 atoms): 18 to 125 s each on 8 vCPUs (AMD EPYC, Intel Xeon).", "r²SCAN+rVV10 single point of a molecule in the DFT code, with a search for lower electronic states, 3 runs (2 to 25 atoms): 36 to 154 s each on 8 vCPUs (AMD EPYC, Intel Xeon).", "search for the step's paths with the learned potential PET-MAD and D3(BJ), 2 runs (134 atoms): 2,598 to 3,964 s each on 16 vCPUs (AMD EPYC).", "first guesses at the step's saddles with the learned potential PET-MAD and D3(BJ), 2 runs (134 atoms): 367 to 614 s each on 16 vCPUs (AMD EPYC, Intel Xeon).", "searches for saddles and their ends with a learned potential, and not DFT, 6 runs (134 atoms): 26 to 104 s each on one shared H100.", "turning groups about their bonds, with no energies, 2 runs: 4 to 5 s each on 4 vCPUs (AMD EPYC).", "checks of the proposed structures with the learned potential PET-MAD and D3(BJ), 2 runs (134 atoms): 325 to 334 s each on 8 vCPUs (AMD EPYC).", "r²SCAN+rVV10 search for saddles and their ends in the DFT code, with the learned potential PET-MAD choosing the steps, 2 runs (134 atoms): 1,172 to 2,351 s each on 32 vCPUs (Intel Xeon).", "rev-vdW-DF2 single point of a molecule in the DFT code, with a search for lower electronic states, 3 runs (2 to 25 atoms): 13 to 53 s each on 8 vCPUs (AMD EPYC).", "optB88-vdW single point of a molecule in the DFT code, with a search for lower electronic states, 3 runs (2 to 25 atoms): 12 to 50 s each on 8 vCPUs (AMD EPYC).", "HSE06-D3(BJ) single point of a molecule in the DFT code, with a search for lower electronic states, 2 runs (22 to 25 atoms): 24 to 31 s each on 16 vCPUs (AMD EPYC).", "ωB97M-V single point of a molecule in the DFT code, with a search for lower electronic states, 2 runs (22 to 25 atoms): 58 to 64 s each on 16 vCPUs (AMD EPYC).", "rev-vdW-DF2 single point, with a search for lower electronic states, 2 runs (109 to 134 atoms): 34 to 49 s each on 16 vCPUs (AMD EPYC).", "optB88-vdW single point, with a search for lower electronic states, 2 runs (109 to 134 atoms): 41 to 43 s each on 16 vCPUs (AMD EPYC).", "HSE06-D3(BJ) single point, with a search for lower electronic states (109 atoms): 16 s on one H200.", "ωB97M-V single point, with a search for lower electronic states (109 atoms): 32 s on one H200.", "rev-vdW-DF2 single points on 4 structures in the DFT code, with a search for lower electronic states, 2 runs (134 atoms): 207 to 305 s each on 16 vCPUs (AMD EPYC, Intel Xeon).", "optB88-vdW single points on 4 structures in the DFT code, with a search for lower electronic states, 2 runs (134 atoms): 184 to 224 s each on 16 vCPUs (AMD EPYC, Intel Xeon).", "HSE06-D3(BJ) single points on 4 structures in the DFT code, with a search for lower electronic states, 2 runs (134 atoms): 668 to 749 s each on 16 vCPUs (AMD EPYC).", "ωB97M-V single points on 4 structures in the DFT code, with a search for lower electronic states, 2 runs (134 atoms): 2,615 to 4,266 s each on 16 vCPUs (AMD EPYC, Intel Xeon).", "HSE06-D3(BJ) single point of a molecule in the DFT code, with a search for lower electronic states (2 atoms): 12 s on 8 vCPUs (AMD EPYC).", "ωB97M-V single point of a molecule in the DFT code, with a search for lower electronic states (2 atoms): 32 s on 8 vCPUs (AMD EPYC).", "r²SCAN+rVV10 force constants by finite differences in the DFT code, 9 runs (109 to 134 atoms): 55 to 2,233 s each on 16 vCPUs (AMD EPYC, Intel Xeon).", "r²SCAN+rVV10 force constants by finite differences in the DFT code, 2 runs (22 to 25 atoms): 862 to 1,844 s each on 8 vCPUs (AMD EPYC).", "HSE06-D3(BJ) single point, with a search for lower electronic states (134 atoms): 473 s on 16 vCPUs (Intel Xeon).", "ωB97M-V single point, with a search for lower electronic states (134 atoms): 501 s on 16 vCPUs (AMD EPYC)."]}